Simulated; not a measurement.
{"formula": "Fr2PuTe3", "space_group": "C2/m", "property": "electric field gradients and quadrupole couplings", "method": {"name": "r²SCAN+rVV10", "program": "dft", "known_error": "In our tests on 74 crystals, none a known magnet or with a U, 83 quadrupole couplings lay typically 10% from the measured ones, but small ones can be far off, and in four salts with nearly degenerate d orbitals Fe's Mössbauer splittings were mostly 1.6 to 3 times too large."}, "notes": ["The gradients are for atoms at rest. Vzz is the tensor's principal value of largest size. A site's number counts its element's sites in the structure's order.", "Spin–orbit coupling is left out, which can move the gradients at and beside Pu and Te. In our tests it moved some heavy elements' by next to nothing, and Bi's in Bi₂Se₃ by over half.", "We haven't compared a gradient at Fr1, Fr2 and Fr3 with measurement, so the known error doesn't cover it.", "The gradients are those of the magnetic state, whose order, uneven filling of the orbitals or slight distortion can give a site a gradient or an asymmetry that the structure's symmetry forbids. Where it makes a site's atoms differ, the largest is given.", "The remaining notes are on the crystal's structure and ground state.", "Nearly all the compounds of Fr from which the hull is built are copies of like elements' compounds, so a missing competing phase is likelier than usual.", "A partly filled 5f shell has several states in r²SCAN, and a calculation can end in one that is up to 0.1 eV per atom above the lowest, with another gap and another ranking of the magnetic orders.", "The ground state's band edges weren't searched for again with spin–orbit coupling, so its gap with that may be too wide. The ground state's two gaps alone don't show whether spin–orbit coupling has inverted the bands.", "r²SCAN+rVV10 can choose the wrong magnetic order, or give one to a crystal that really has none."], "caution": "The crystal's structure or ground state is in some doubt; see the notes after the results.", "structure": {"cell": {"a": 8.376, "b": 14.602, "c": 9.357, "beta": 107.95}, "sites": [["Fr", "2a", 0, 0, 0], ["Fr", "2d", 0, 0.5, 0.5], ["Fr", "4g", 0, 0.3571, 0], ["Pu", "4h", 0, 0.1692, 0.5], ["Te", "4i", 0.1708, 0, 0.6845], ["Te", "8j", 0.235, 0.1974, 0.3019]], "relaxed_in": "r²SCAN+rVV10", "starting_structure": "a guess, made by putting other elements into a structure that a learned potential had relaxed, and scaling its cell"}, "values": {"sites": {"Fr1": {"Vzz_1e21_V_per_m2": -30.8, "asymmetry": 0.5, "Vzz_axis": "at 16° to its shortest bond (to Te)"}, "Fr2": {"Vzz_1e21_V_per_m2": 23.2, "asymmetry": 0.3, "Vzz_axis": "at 68° to its shortest bond (to Te)"}, "Fr3": {"Vzz_1e21_V_per_m2": -23.3, "asymmetry": 0.21, "Vzz_axis": "at 39° to its shortest bond (to Te)"}, "Pu": {"Vzz_1e21_V_per_m2": null}, "Te1": {"Vzz_1e21_V_per_m2": -13.2, "asymmetry": 0.27}, "Te2": {"Vzz_1e21_V_per_m2": -6.48, "asymmetry": 0.39}}}, "ground_state": {"method": "r²SCAN+rVV10", "program": "dft", "energy_above_hull_meV_per_atom": 101, "magnetic_order": "antiferromagnetic"}, "notes_on_the_results": {"notes": ["In 10²¹ V/m², Vzz comes out as −9.87 (asymmetry 0.06) at Pu. That isn't given as a value, since the f shell may be partly filled, and this calculation can't be relied on for which of its orbitals are filled.", "The remaining notes are on the crystal's structure and ground state.", "The ground state's moments on plutonium are the spins alone, without the orbital moments that spin–orbit coupling brings. The real moments on plutonium, and their order, may be quite different, or they may vanish.", "In r²SCAN+rVV10, a gap as narrow as this crystal's is often half the real one, or less."]}, "run_times": {"this_property": ["r²SCAN+rVV10 single point with electric field gradients (24 atoms, 45 k-points, spin-polarised): 5.5 min on 32 vCPUs (Intel Xeon)."]}}